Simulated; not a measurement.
{"formula": "Zn17Ga2", "space_group": "R-3m", "property": "Bader charges", "method": {"name": "r²SCAN, with Bader's analysis of the density", "program": "our DFT code", "known_error": "In our tests on over 100 crystals, our DFT code's and VASP's mean charges of an element differed by 0.01 e in the median, and by about 0.3 e at most, in perchlorates, where our DFT code's match a calculation with all the electrons."}, "notes": ["Sites are numbered by element in the order of the structure's list, and are given only where an element's atoms differ by 0.05 e or more.", "A Bader charge is not an oxidation state: in a salt it's usually smaller, and in an alloy it also counts how the atoms share the space.", "Our own script averages the atoms' charges, and gives any maximum of the density on a bond between two like atoms of a non-metal or metalloid to those atoms.", "Electrons between the atoms, as in an electride, count as an atom's unless the density has a maximum there."], "values": {"mean_charges_e": {"Zn": -0.02, "Ga": 0.14}, "charges_of_unlike_sites_e": {"Zn1": 0.04, "Zn2": -0.08, "Zn3": -0.04, "Zn4": 0.02}, "mean_basin_volumes_Å3": {"Zn": 15.1, "Ga": 20.5}}, "structure": {"cell": {"a": 9.131, "c": 12.336}, "sites": [["Zn", "6c", 0, 0, 0.1164], ["Zn", "9d", 0.5, 0, 0.5], ["Zn", "18f", 0.2862, 0, 0], ["Zn", "18h", 0.1606, 0.8394, 0.4745], ["Ga", "6c", 0, 0, 0.3464]], "relaxed_in": "r²SCAN", "starting_structure": "a calculated one from the Alexandria database"}, "ground_state": {"method": "r²SCAN", "program": "our DFT code", "energy_above_hull_meV_per_atom": 98, "magnetic_order": "none"}, "run_times": {"this_property": ["Our DFT code, r²SCAN single point with Bader charges (19 atoms, 400 k-points): 30 s on 16 vCPUs (Intel Xeon)."]}}